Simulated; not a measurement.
{"formula": "ZnSnAsP", "space_group": "Cc", "property": "second-order optical susceptibility", "method": {"name": "r²SCAN perturbation theory to third order, for the electrons at low frequency with the ions held", "program": "The DFT code, with our own scripts for the figures over directions", "known_error": "In our tests on CdTe, ZnGeP₂, GaAs and ZnO, whose gaps in r²SCAN are under 1.5 eV, the largest entries were 1.2, 1.2, 1.35 and 3.2 times those measured with infrared light (ZnO's by Zu et al., arXiv:2304.14532), and a smaller entry was far rougher."}, "notes": ["The response has local fields but no excitons, and keeps r²SCAN's own gap, which is about 0.8 eV on its k-mesh, though a mesh can miss the band edges.", "d is half of χ⁽²⁾, in Voigt's notation with x along a, y along b and z normal to both. Symmetry, and Kleinman's at low frequency, gives the entries that aren't listed, and all change sign in the inverted crystal.", "A powder's d is Kurtz and Perry's root mean square over orientations, which ignores phase matching. The largest d is a size, without its sign.", "The values leave out spin–orbit coupling."], "structure": {"cell": {"a": 8.142, "b": 8.142, "c": 7.057, "beta": 125.21}, "sites": [["Zn", "4a", 0, 0.1351, 0], ["Sn", "4a", 0.0123, 0.3784, 0.5003], ["As", "4a", 0.1202, 0.1117, 0.7502], ["P", "4a", 0.1429, 0.3656, 0.2503]], "relaxed_in": "r²SCAN", "starting_structure": "a calculated one from the Open Quantum Materials Database"}, "values": {"powder_d_pm_per_V": 119, "largest_d_with_pump_and_harmonic_polarised_alike_pm_per_V": 188, "light_polarised_for_that_d": "at θ = 57° from z and φ = 180° from x", "d_pm_per_V": {"d32": 139, "d31": -137, "d11": 40.8, "d13": 9.21, "d33": 3.39, "d12": 2.55}, "refractive_indices_for_light_polarised": {"at θ = 49° from z and φ = 0° from x": 3.415, "along b": 3.45, "at θ = 41° from z and φ = 180° from x": 3.493}, "miller_ratio_pm_per_V": 0.091}, "ground_state": {"method": "r²SCAN", "program": "dft", "energy_above_hull_meV_per_atom": 2, "magnetic_order": "none"}, "notes_on_the_results": {"notes": ["Miller's ratio is the powder's d over the cube of the mean linear susceptibility. The run bounds its own numerical error at 0.25 pm/V in an entry of d.", "The remaining notes are on the crystal's structure and ground state.", "At its size, the gap in r²SCAN is typically 20 to 40% too narrow, by our tests, and can be under half the real one."]}, "run_times": {"this_property": ["r²SCAN DFPT Raman tensors and χ⁽²⁾ with their ground state (8 atoms, 4×4×4 k-mesh, 8×8×8 k-mesh for the density and further k-points of its own for the field's response): 27 min on 16 vCPUs (AMD EPYC)."]}}